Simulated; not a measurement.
{"formula": "RhPt9In2", "space_group": "P4/mmm", "property": "orbital make-up of the electronic states", "method": {"name": "r²SCAN, with Löwdin's projections of the states", "program": "our DFT code", "known_error": "In our tests on 61 crystals, our DFT code and VASP agreed within 0.05 eV on a centre and 1 point on a share nine times in ten, but another choice of orbitals often changes a share by 10 to 60% of itself, and typically moves a centre by 0.1 eV, or by 0.3 for an early metal's d and 0.7 for a metal's p."}, "notes": ["Our DFT code projects the states on free atoms' orbitals, made orthogonal by Löwdin's method, and our own script averages over energy, so counts and shares are approximate.", "A shell's centre is the mean energy of the middle 80% of its filled states, over all its element's atoms, and its marks are the means around their 10% and 90% points. Its count includes its share of the bonds, so a formally empty shell has one too.", "Energies are from the Fermi level, and states are counted down to −12 eV, or −17 for In 5s and In 5p. A shell may have gaps between its marks, so its centre is a mean and needn't be a level. Weight in a distant band can pull a mark far out, and the centre too.", "Densities of states are of both spins, and are converged to about 5%, except beside narrow peaks and in dips. Those at the Fermi level are averaged over about 0.1 eV, so beside a steep edge they take in its tail.", "The rest of the states lies in shells that aren't named, such as most elements' outer s, or in no orbital, as between the atoms. Most metals' empty p shells aren't projected on, so their neighbours' counts and shares take in part of that weight.", "These states are calculated without spin–orbit coupling, which would split In 5p and Pt 5d.", "The remaining notes are on the crystal's structure and ground state.", "The magnetic orders were compared without spin–orbit coupling, which is strong on Rh, and can change which is lowest.", "r²SCAN can give a metal moments that are too large, or that the real one lacks, and can choose the wrong order."], "structure": {"cell": {"a": 3.987, "c": 11.924}, "sites": [["Rh", "1a", 0, 0, 0], ["Pt", "1c", 0.5, 0.5, 0], ["Pt", "2e", 0, 0.5, 0.5], ["Pt", "2h", 0.5, 0.5, 0.3301], ["Pt", "4i", 0, 0.5, 0.1604], ["In", "2g", 0, 0, 0.331]], "relaxed_in": "r²SCAN", "starting_structure": "a calculated one from the Alexandria database"}, "values": {"filled_shells": {"Rh 4d": {"electrons_per_atom": 8.1, "centre_eV": -2.8, "lower_mark_eV": -5.7, "upper_mark_eV": -0.5}, "Pt 5d": {"electrons_per_atom": 9.0, "centre_eV": -3.34, "lower_mark_eV": -5.8, "upper_mark_eV": -1.0}, "In 5s": {"electrons_per_atom": 1.1, "centre_eV": -6.87, "lower_mark_eV": -9.4, "upper_mark_eV": -1.2}, "In 5p": {"electrons_per_atom": 2.1, "centre_eV": -4.87, "lower_mark_eV": -7.8, "upper_mark_eV": -1.8}}, "states_at_the_fermi_level_per_eV_per_atom": 0.89, "mean_states_per_eV_per_atom_in_ranges_from_the_fermi_level": {"−1.5 to 0 eV": 0.99, "−0.3 to 0 eV": 0.9, "0 to 0.3 eV": 0.83, "0 to 1.5 eV": 0.44}, "shares_at_the_fermi_level_percent": {"Pt 5d": 77, "Rh 4d": 14, "In 5p": 2, "In 5s": 1, "the rest": 6}, "states_at_the_fermi_level_per_eV_per_atom_of_its_element": {"Rh 4d": 1.49, "Pt 5d": 0.91, "In 5s": 0.078, "In 5p": 0.12}}, "ground_state": {"method": "r²SCAN", "program": "our DFT code", "energy_above_hull_meV_per_atom": 16, "magnetic_order": "ferromagnetic"}, "notes_on_the_results": {"notes": ["Within 1.5 eV of the Fermi level the density of states, per eV and atom and averaged over about 0.1 eV, is highest (1.43) at the lower end of that range. Within 1.5 eV of the Fermi level it is lowest (0.17) at +1.20 eV."]}, "run_times": {"this_property": ["Our DFT code, r²SCAN single point with density of states (12 atoms, 243 k-points, 1,734-point k-mesh for the density of states, spin-polarised): 78 s on 16 vCPUs (Intel Xeon)."]}}